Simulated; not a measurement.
{"formula": "LaTaO4", "space_group": "Cmc2_1", "property": "point defect", "of": {"defect": "interstitial H"}, "method": {"name": "HSE06 supercell at one k-point, with the atoms relaxed from where r²SCAN left them after a search in PBEsol, and corrected for its size, with r²SCAN's changes of energy in a larger supercell of 120 atoms", "program": "VASP 6.6.1, with our DFT code for the band gap and the permittivities, and pydefect 0.10.1 for the correction", "known_error": "Hydrogen's levels were 0.09 eV from measured ones on average in eight semiconductors, though in wide gaps it came out deep where a shallow state is also seen; those tests had no larger supercell and no relaxation in the hybrid."}, "notes": ["Charges from +1 to −1 were calculated, in a supercell of 60 atoms whose images lie 9.5 Å apart. There, at one mean-value k-point, away from Γ, VASP relaxed 23 defect structures with PBEsol, and then, with r²SCAN, the best at each charge that the defect held. A relaxation stops, often at its first step in the second functional, once it is predicted to gain under 4 meV more in the first or 8 meV in the second, and that gain is counted. One that runs out of steps may have up to 50 meV left. The size correction (after Kumagai and Oba) uses a static permittivity of 27 to 67 by axis.", "Only its likeliest places were calculated, so a lower one may have been missed. Only the nearest neighbours are listed, so longer bonds may be left out.", "In such a compound of Ta, HSE06's gap may be too wide as well as too narrow, and the levels' depths err with it.", "The remaining notes are on the crystal's structure and ground state.", "In a wide-gap oxide of Ti, V, Nb, Ta, Mo or W, the gap in r²SCAN is typically 0 to 15% below the measured edge of absorption, by our tests."], "caution": "Some of these results are doubtful; see the notes after them.", "structure": {"cell": {"a": 3.952, "b": 14.707, "c": 5.649}, "sites": [["La", "4a", 0, 0.1712, 0], ["Ta", "4a", 0, 0.4148, 0.0473], ["O", "4a", 0, 0.0865, 0.5801], ["O", "4a", 0, 0.301, 0.2536], ["O", "4a", 0, 0.3367, 0.7804], ["O", "4a", 0, 0.4692, 0.3901]], "relaxed_in": "r²SCAN", "starting_structure": "a measured one from the Crystallography Open Database"}, "values": {"host_band_gap_eV": 4.96, "stable_charges": [1, -1], "transition_levels": [{"charges": "+1/-1", "above_valence_band_eV": 3.91, "below_conduction_band_eV": 1.06}]}, "ground_state": {"method": "r²SCAN", "program": "our DFT code", "energy_above_hull_meV_per_atom": 0, "magnetic_order": "none"}, "notes_on_the_results": {"notes": ["The perfect crystal gains by a distortion that a defect or a carrier set off in another calculation, so it is probably unstable at 0 K, and these numbers are for the undistorted form.", "VASP then relaxed the perfect cell and three of the defect's structures in HSE06, on the same lattice. The perfect cell's atoms moved by up to 0.02 Å, which gained 0.05 eV, and the defect's structures were given the same moves beforehand. The valence-band top is the perfect cell's highest level, moved by r²SCAN's step from its k-point to the true top. The gap of 4.96 eV is HSE06's by our DFT code on r²SCAN's structure, plus the 0.05 eV by which relaxing widened it at the cell's k-point. These values leave out spin–orbit coupling, which narrows the ground state's gap by 0.05 eV.", "With r²SCAN, VASP also relaxed the states that are stable or nearly so in a larger supercell, of 120 atoms whose images lie 12.3 Å apart, and corrected them likewise. That changed their energies by 0.00 eV at +1, −0.01 eV at 0 and −0.04 eV at −1. HSE06 wasn't run in that cell, and its energies at those charges are given the same changes.", "As the Fermi level rises through the gap, the defect's charge goes from +1 to −1. (+1/−1) lies 3.91 eV above the valence-band top and 1.06 eV below the conduction-band bottom. It takes more than one electron at once (negative U), and there the charge 0 lies 1.05 eV higher by a hydrogen-like estimate.", "Counting from the valence-band top, the study from r²SCAN's energies, in HSE06's gap of 4.91 eV on r²SCAN's structure, has (+1/−1) at 3.79 eV.", "At a charge of +1, it has 1 O at 1.03 Å. At a charge of −1, it has 1 Ta at 1.84 Å, 2 O at 2.17 to 2.23 Å and 1 La at 2.29 Å.", "The defect's own relaxation in HSE06 gained 0.03 eV at +1, 0.03 eV at 0 and 0.03 eV at −1.", "From H₂ gas at 1000 K and 1 bar, whatever else that would form, H⁺ costs −2.21 eV with the Fermi level at the valence-band top.", "Another form of this crystal is 5 meV per atom lower, so this one may be unstable to a distortion that this supercell can't hold."]}, "run_times": {"this_property": ["Our DFT code, HSE06 single point with band energies (12 atoms, 36 k-points, bands at 6 k-points): 65 s on 16 vCPUs (AMD EPYC).", "Our DFT code, r²SCAN single point with band energies (12 atoms, 135 k-points, bands at 4 k-points): 10 s on 4 vCPUs (AMD EPYC).", "Our DFT code, r²SCAN DFPT Γ-point phonons, permittivity and Born charges with their ground state (12 atoms, 48 k-points, further k-points of its own for the field's response): 23 s on 16 vCPUs (AMD EPYC).", "pydefect, finite-size charge corrections, 31 runs: 2 to 3 s each on 4 vCPUs (AMD EPYC), summing to 85 s.", "Its runs, timed or not, include those on the perfect crystal, and the semilocal search for the defect's structures."]}}